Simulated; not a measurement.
{"formula": "Co3Sn2", "space_group": "R-3m", "property": "magnetocrystalline anisotropy and orbital moments", "method": {"name": "r²SCAN with spin–orbit coupling, in the projected form, by second variation, summed by tetrahedra, without the spins' canting", "program": "dft", "known_error": "On 20 ferromagnetic metals in our tests, given their measured structures and orders, it had the measured easy direction for 16 and the anisotropy constant within a factor of two for 10, but another order can reverse its sign. r²SCAN has no unique form for spins that can tilt. On 60 random magnets with small cells, in the DFT code but with smearing, older PAW data and coarser k-meshes, the spin–orbit part in its multicollinear form, which we trust less, differed from the projected form's by a median of 21%, and had the other sign for 6."}, "notes": ["The anisotropy is for 0 K, and includes the dipolar energy. We haven't tested the orbital moments against measurements.", "The remaining notes are on the crystal's structure and ground state.", "r²SCAN puts the magnetic metals Cr, Fe and Co too low in energy beside many of their compounds, so one that has been made can seem unstable, most of all where that element is among its competing phases. r²SCAN puts grey tin, the reference for Sn, about 0.1 eV per atom too far below white tin, the metal (against the real difference in Mehl et al., arXiv:2010.07168). So a metal's formation energy can be about 0.1 eV too high for each Sn atom, as our fit to measured intermetallics also finds, with a wide scatter. That changes its energy above the hull only where elemental Sn is a competing phase.", "r²SCAN can give a metal moments that are too large, or that the real one lacks, and can choose the wrong order."], "caution": "The crystal's structure or ground state is in some doubt; see the notes after the results.", "values": {"anisotropy_constant_MJ_per_m3": -0.4, "anisotropy_energy_meV_per_magnetic_atom": -0.065, "easy_plane_at_right_angles_to": "c", "direction_is_clear_of_the_k_point_error": true, "field_that_turns_it_out_of_the_plane_T": 1.5, "spin_magnetisation_T": 0.69, "orbital_moments_μB": {"spins along c": {"Co": 0.07}, "spins along a": {"Co": 0.078}}}, "structure": {"cell": {"a": 5.304, "c": 19.404}, "sites": [["Co", "18h", 0.1627, 0.8373, 0.4462], ["Sn", "6c", 0, 0, 0.1055], ["Sn", "6c", 0, 0, 0.3331]], "relaxed_in": "r²SCAN", "starting_structure": "a guess, made by putting other elements into another crystal's structure, and relaxing or resizing it with learned potentials"}, "ground_state": {"method": "r²SCAN", "program": "dft", "energy_above_hull_meV_per_atom": 111, "magnetic_order": "ferromagnetic", "kind_of_order_is_decided_in_this_method": false}, "notes_on_the_results": {"notes": ["Spin–orbit coupling is added to the collinear state by second variation. In r²SCAN the spin moments within atomic spheres are Co 1.62 μB.", "The spins lie in the plane at right angles to c. Along c they cost 0.065 meV per magnetic atom more, so K = −0.396 MJ/m³, to within about 0.041 from the k-points and how they are summed.", "In meV per magnetic atom, the energy along a less that along c is made of −0.054 from spin–orbit coupling in second variation with smearing, +0.001 from removing the smearing and −0.012 from the dipolar fields between the atoms (without a sample's shape). Half the change in each element's spin–orbit energy is Co −0.095, Sn +0.039. That splits what two elements cause together equally between them, and would add up to the first part if second order were exact.", "Orbital moments are means over a site's atoms, projected on orthogonalised (Löwdin) atomic orbitals, in second variation, and positive where parallel to the atom's spin.", "As a magnet it has no easy axis, and so no magnetic hardness.", "The dipolar part is summed over the spin density of the run without spin–orbit coupling. It leaves out each atom's field on itself, taking an atom to be all the points that lie nearest to it.", "In its projected form, r²SCAN sees the spin density only along the direction that is being tested, so a tilt of the spins away from that direction has no exchange field. Symmetry lets the spins cant when they lie along some of these directions. The projected form leaves out the energy of that canting, which can exceed the whole anisotropy, and reverse its sign.", "The finest k-mesh has 1,960 points. The directions' energies are summed on it by tetrahedra, which have no smearing but converge more slowly with the k-mesh. The density, the spin and orbital moments and the elements' shares have a Gaussian smearing of 0.1 eV. The PAW data and the cutoff, of 561 eV, are the defaults of the DFT code.", "The remaining notes are on the crystal's structure and ground state.", "Another structure of this formula, one from the Materials Project in space group Pnma, lies 14 meV per atom below the crystal.", "The magnetic order is undecided, since the lowest states are too close to rank with confidence."]}, "run_times": {"this_property": ["r²SCAN single point (10 atoms, 245 k-points, spin-polarised): 64 s on 4 vCPUs (Intel Xeon).", "NumPy and SciPy, dipolar sum over the spin density: 13 s on 4 vCPUs (Intel Xeon).", "r²SCAN single point with force-theorem magnetic anisotropy, continued from the converged state (10 atoms, 245 k-points, 1,960-point k-mesh for the non-self-consistent bands, spin-polarised): 8.0 min on 4 vCPUs (Intel Xeon).", "Together these used 37 vCPU-minutes."]}}